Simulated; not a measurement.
{"formula": "BaLa4Si3O13", "space_group": "P6_3", "property": "large polarons", "method": {"name": "r²SCAN, by Fröhlich's model and Feynman's solution of it, from the band masses, the Born charges and the vibrations at Γ", "program": "dft", "known_error": "In our tests on six simple semiconductors and halides, the electrons' coupling lay within 20% of the value that follows from measurements in five (listed by Devreese, arXiv:cond-mat/0004497) and was half of it in CuCl (whose measured phonon we took from memory), and holes, edges of d or f bands and compounds of Pb, Bi or Po weren't tested."}, "notes": ["Masses are in electron masses, at the polar phonons' energy from each band edge, and α is the Fröhlich coupling. The model leaves out short-range forces, which can trap a carrier whatever its α.", "The remaining notes are on the crystal's structure and ground state.", "The gap in r²SCAN is typically 20 to 30% too narrow, by our tests."], "structure": {"cell": {"a": 9.77, "c": 7.351}, "sites": [["Ba", "2b", "1/3", "2/3", 0.0004], ["La", "2b", "1/3", "2/3", 0.4985], ["La", "6c", 0.0113, 0.2422, 0.753], ["Si", "6c", 0.0267, 0.3941, 0.2489], ["O", "2a", 0, 0, 0.2411], ["O", "6c", 0.0771, 0.3275, 0.4265], ["O", "6c", 0.0962, 0.3453, 0.0733], ["O", "6c", 0.1129, 0.5858, 0.2716], ["O", "6c", 0.1639, 0.6884, 0.7281]], "relaxed_in": "r²SCAN", "starting_structure": "a guess, made by putting other elements into another crystal's structure, and relaxing or resizing it with learned potentials"}, "values": {"electron_frohlich_coupling": null, "electron_polaron_binding_meV": null, "electron_polaron_mass_m_e": null, "hole_frohlich_coupling": 8.24, "hole_polaron_binding_meV": null, "hole_polaron_mass_m_e": null, "mean_longitudinal_polar_phonon_meV": 45}, "ground_state": {"method": "r²SCAN", "program": "dft", "energy_above_hull_meV_per_atom": 0, "magnetic_order": "none"}, "notes_on_the_results": {"notes": ["ε∞ is 3.53 and ε₀ is 20.3, and 1/ε∞ − 1/ε₀, as a mean over directions, is 0.233. The longitudinal polar modes that screen most lie between 15 and 121 meV. One mean stands for them only roughly.", "Electrons, at Γ: by our interpolation, one of their bands is flat, or curves the other way, in some direction, so no mass is given, and the model isn't applied.", "Holes, at Γ: the conductivity mass is 2.7, and α uses ⟨√m⟩² = 3.4. Summed over the polar modes, α is 8.24, and with a mean phonon of 45 meV the length √(ħ/2mω) is 5.0 Å. The polaron is bound by 453 meV, and its mass is 180. With the band's anisotropy, the coupling adds to the polaron's mass, to first order, as α = 11.59 would in a round band. By direction and band, the masses run from about 1.1 to 13 or more, so one mass stands for them only roughly. The polaron's binding and mass count as no value, since so strongly coupled a carrier may well trap itself and hop, which a large polaron's model doesn't describe.", "Each band within 0.12 eV of an edge is calculated out to 0.4 Å⁻¹ from it, and interpolated smoothly between the calculated directions. The conductivity mass is from the carriers' mean squared speed in those bands, by Boltzmann's weights. Their kT is set to two fifths of the phonons' energy, so that a parabolic band's current would be carried at that energy.", "For the coupling and the range of masses, a band is taken as a parabola in each direction, which understates α and the polaron's mass where it flattens further out. Where it doesn't reach the phonons' energy, the parabola is fitted where it comes nearest to that, and is rough. In the coupling, a split-off band counts by its Boltzmann factor at 300 K, or is left out if it's over 0.04 eV away and flat in some direction. A polaron's mass is the conductivity mass times the factor that Feynman's whole solution gives for the ellipsoid that best fits its band."]}, "run_times": {"this_property": ["r²SCAN DFPT Γ-point phonons, permittivity and Born charges with their ground state (42 atoms, 3×3×3 k-mesh, further k-points of its own for the field's response): 4.2 min on 16 vCPUs (Intel Xeon).", "r²SCAN single point with band energies, 3 runs (42 atoms, 3×3×3 k-mesh): from 25 s (bands at 26 k-points) to 83 s (bands at 49 k-points) on 16 vCPUs (Intel Xeon), summing to 2.5 min.", "Together these used 1.8 vCPU-hours."]}}